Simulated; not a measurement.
{"material": "amorphous Ge₂₈As₁₀Se₅₃S₉", "family": "infrared chalcogenide glasses", "design": {"base": "Se", "second": "As", "second_percent": 10, "third": "S", "third_percent": 9, "fourth": "Ge", "fourth_percent": 28}, "nominal_atomic_percent": {"As": 10.0, "Ge": 28.0, "S": 9.0, "Se": 53.0}, "method": "One cell of this glass, which learned potentials quenched from the melt and DFT then relaxed. One cell's values scatter about the glass's. The melts were cooled under a load, which was chosen to bring six trial glasses near their measured densities. So fast a quench leaves more disorder than a real glass has, and the composition may really crystallise or unmix. VASP then calculated the cells in r²SCAN+rVV10 at one k-point, without spin. A cell counts as relaxed if no force is over 0.15 eV/Å. A learned potential proposes how the ions follow a strain or a field, and directions in which it slides are pinned. That can leave one cell's modulus a fifth too high. The moduli are Voigt's averages, an upper bound. Neighbours are counted within 0.4 Å of the sum of their covalent radii but not across four-membered rings, and their means are over the atoms. The mean bond length averages each kind of bond's median. The formation energy is from the elements' crystals and molecules, whose runs had their own cutoff and k-meshes, with no correction. The electrons' responses are plain r²SCAN's. The spectrum is of independent electrons on a finer mesh, with the empty bands raised by HSE06's shift. Tauc's line is fitted where α is 100,000 to 400,000 per cm. The index is at 1550 nm, from that spectrum alone. The index leaves out the defects' absorption, below the Tauc gap or under 0.25 eV in r²SCAN. A nearly gapless cell's index can be a fifth from the others'.", "check_against_measurements": {"summary": "Against measurements on chalcogenide films and glasses, this method's mean error, and its root-mean-square error in a change, were: density 3% low and 4% (32 cases, and 1 with no value); Young's modulus 14% low and 20% (32 cases); index 7% high and 11% (18 cases); dielectric constant κ 4% high and 24% (8 cases, and 2 with no value); Tauc gap 22% low and 29% (27 cases). Over amorphous materials of all sorts, they were 1% high and 2% for 50 bond lengths, and 1% high and 13% for 53 coordination numbers. Between like materials the Tauc gap did no better than predicting no change. There were too few cases to judge dielectric constant κ. No formation energy or thermal conductivity was compared.", "properties": {"density": {"bar": "met", "least_change_taken_as_resolved": "10%"}, "Young's modulus": {"bar": "missed, with an error in a change of 20%, against a bar of 13% and 44% for predicting no change", "least_change_taken_as_resolved": "22%"}, "refractive index": {"bar": "missed, with an error in a change of 11%, against a bar of 3.5% and 22% for predicting no change", "least_change_taken_as_resolved": "13%"}, "mean bond length": {"bar": "missed, with an error in a change of 2.7% among films, against a bar of 2% and 22% for predicting no change", "least_change_taken_as_resolved": "4%"}, "mean coordination number": {"bar": "missed, with an error in a change of 13% (15% among films), against a bar of 10% and 69% for predicting no change", "least_change_taken_as_resolved": "17%"}}, "failed": {"Tauc gap, between like materials": "an error in a change of 29%, against a bar of 9% and 24% for predicting no change"}}, "atoms_in_the_cell": {"As": 10, "Ge": 28, "S": 9, "Se": 53}, "density_g_per_cm3": 4.144, "youngs_modulus_gpa": 18.93, "mean_coordination": 2.66, "mean_bond_length_angstrom": 2.374, "formation_energy_ev_per_atom": -0.181, "bulk_modulus_gpa": 14.569, "shear_modulus_gpa": 7.375, "failures": [], "structure_from_the_learned_potential": {"cubic_cell_side_angstrom": 14.224, "positions_angstrom": {"As": [[10.889, 3.116, 7.919], [0.321, 13.152, 7.988], [5.357, 3.968, 11.317], [10.856, 2.849, 5.383], [11.099, 11.068, 9.552], [9.79, 9.161, 2.656], [7.748, 0.834, 5.798], [7.404, 8.618, 1.96], [3.991, 1.509, 8.237], [13.896, 10.327, 2.257]], "Ge": [[7.95, 4.115, 7.055], [10.856, 3.05, 0.13], [5.753, 7.268, 6.876], [14.091, 4.023, 1.162], [0.822, 7.835, 11.19], [0.467, 2.762, 7.031], [4.39, 7.213, 10.311], [12.881, 0.279, 1.21], [6.957, 0.993, 12.245], [13.228, 6.059, 6.254], [2.788, 12.188, 3.045], [7.667, 12.095, 10.875], [9.746, 12.474, 2.684], [1.888, 0.216, 0.329], [7.883, 0.91, 0.761], [12.55, 5.801, 12.911], [4.873, 13.003, 6.257], [5.381, 6.936, 13.817], [13.577, 9.059, 0.099], [13.524, 9.421, 5.574], [0.268, 11.248, 11.505], [0.59, 12.133, 5.821], [5.043, 6.496, 3.36], [7.352, 8.908, 11.732], [2.544, 13.824, 8.764], [1.784, 4.801, 4.224], [8.615, 9.528, 8.408], [1.89, 13.717, 11.179]], "S": [[0.967, 5.577, 2.275], [12.674, 11.479, 5.48], [0.115, 4.473, 13.244], [2.303, 11.812, 12.334], [4.446, 8.326, 8.378], [5.836, 1.319, 14.144], [8.81, 0.121, 13.115], [0.784, 2.873, 4.821], [11.995, 3.903, 1.855]], "Se": [[13.151, 4.358, 8.063], [2.299, 6.112, 10.409], [11.771, 5.408, 4.661], [4.742, 11.66, 4.3], [7.745, 1.954, 7.987], [10.159, 10.923, 7.334], [8.031, 7.977, 6.703], [12.622, 8.09, 7.322], [3.764, 11.927, 8.108], [1.564, 9.985, 5.987], [7.174, 12.903, 6.759], [0.644, 1.797, 1.805], [10.062, 0.321, 5.829], [8.815, 2.994, 1.343], [2.328, 3.226, 8.413], [6.679, 10.528, 9.353], [12.934, 6.816, 10.828], [7.59, 3.097, 11.391], [7.554, 11.013, 12.942], [4.769, 4.683, 13.57], [4.451, 8.053, 5.041], [2.395, 1.37, 12.559], [1.388, 6.363, 5.944], [8.7, 3.748, 4.833], [12.028, 7.279, 0.471], [13.321, 0.836, 7.243], [9.042, 10.822, 4.273], [10.003, 8.998, 10.279], [13.731, 13.449, 11.037], [10.583, 4.55, 12.523], [13.199, 8.373, 3.484], [7.744, 7.418, 14.056], [3.8, 13.621, 1.413], [9.815, 12.962, 10.35], [4.079, 1.0, 5.894], [0.834, 9.735, 9.746], [7.417, 6.527, 3.201], [4.099, 7.602, 1.465], [0.136, 12.854, 0.35], [4.086, 4.322, 3.758], [11.416, 14.204, 3.139], [7.61, 13.51, 2.443], [5.979, 13.79, 10.665], [4.626, 8.669, 12.222], [5.707, 4.904, 6.992], [1.201, 13.563, 4.051], [1.412, 8.265, 13.434], [12.593, 10.469, 12.677], [2.081, 10.118, 2.13], [9.696, 5.182, 8.238], [11.985, 1.185, 13.452], [6.379, 5.951, 10.471], [10.39, 10.868, 1.044]]}}, "structure_relaxed_by_dft": {"cubic_cell_side_angstrom": 14.273, "positions_angstrom": {"As": [[10.969, 3.193, 8.005], [0.16, 13.208, 7.982], [5.286, 4.033, 11.31], [10.821, 2.73, 5.482], [11.137, 11.016, 9.485], [9.82, 8.827, 2.738], [7.747, 0.86, 5.957], [7.429, 8.472, 1.99], [3.885, 1.527, 8.241], [13.915, 10.419, 2.233]], "Ge": [[7.914, 4.138, 7.157], [11.117, 2.902, 0.211], [5.653, 7.337, 6.872], [0.169, 3.979, 1.122], [0.756, 7.875, 11.24], [0.415, 2.819, 6.935], [4.329, 7.332, 10.315], [13.145, 0.561, 1.675], [7.028, 1.066, 12.293], [13.17, 6.135, 6.202], [2.812, 12.3, 3.012], [7.73, 12.148, 10.95], [9.792, 12.175, 2.521], [1.985, 0.325, 0.348], [8.091, 0.818, 0.731], [12.66, 5.745, 13.008], [4.873, 13.105, 6.22], [5.331, 6.983, 13.835], [13.598, 9.104, 0.114], [13.533, 9.488, 5.59], [0.285, 11.28, 11.561], [0.539, 12.235, 5.804], [4.946, 6.514, 3.37], [7.339, 8.982, 11.79], [2.415, 13.887, 8.741], [1.68, 4.886, 4.214], [8.519, 9.587, 8.425], [1.953, 13.736, 11.186]], "S": [[0.857, 5.749, 2.331], [12.674, 11.542, 5.456], [0.255, 4.536, 13.244], [2.365, 11.799, 12.265], [4.357, 8.439, 8.373], [6.01, 1.338, 14.254], [8.991, 0.3, 13.001], [0.664, 2.928, 4.719], [12.345, 3.803, 1.863]], "Se": [[13.17, 4.437, 8.057], [2.267, 6.187, 10.441], [11.714, 5.497, 4.651], [4.798, 11.782, 4.267], [7.487, 2.025, 8.114], [10.074, 10.942, 7.31], [7.945, 8.0, 6.769], [12.588, 8.159, 7.315], [3.686, 12.039, 8.017], [1.508, 10.091, 6.087], [7.155, 12.946, 6.84], [1.852, 2.369, 1.622], [10.061, 0.405, 6.173], [9.123, 2.774, 1.553], [2.307, 3.329, 8.262], [6.614, 10.601, 9.457], [12.928, 6.829, 10.92], [7.533, 3.226, 11.455], [7.583, 11.069, 13.031], [4.59, 4.785, 13.531], [4.411, 8.15, 5.005], [2.61, 1.291, 12.501], [1.302, 6.387, 6.003], [8.702, 3.704, 4.95], [12.124, 7.267, 0.485], [13.294, 0.918, 7.264], [8.975, 10.592, 4.173], [9.977, 8.995, 10.24], [13.831, 13.491, 11.071], [10.675, 4.502, 12.743], [13.256, 8.44, 3.488], [7.707, 7.377, 14.048], [3.895, 13.615, 1.357], [9.95, 12.872, 10.473], [4.164, 1.08, 5.897], [0.734, 9.743, 9.768], [7.305, 6.379, 3.203], [4.057, 7.647, 1.447], [0.217, 13.098, 0.476], [4.0, 4.38, 3.831], [11.423, 13.735, 3.052], [7.677, 13.237, 2.125], [6.096, 13.888, 10.683], [4.63, 8.777, 12.241], [5.679, 4.973, 7.01], [1.274, 13.698, 4.098], [1.395, 8.354, 13.471], [12.655, 10.613, 12.805], [2.051, 10.167, 2.267], [9.679, 5.204, 8.348], [12.166, 1.003, 13.702], [6.303, 6.033, 10.478], [10.417, 10.398, 1.002]]}}, "run_times": ["melt and quench on a learned NEP in LAMMPS, and an anneal on PET-MAD-S 1.6, 6 runs (100 atoms): 958 to 1,027 s each on 4 vCPUs (AMD EPYC).", "r²SCAN+rVV10 relaxation in VASP, 6 runs (100 atoms): 809 to 1,643 s each on 16 vCPUs (AMD EPYC).", "r²SCAN response to a field in VASP, 4 runs (100 atoms): 1,312 to 2,097 s each on 16 vCPUs (AMD EPYC, Intel Xeon).", "r²SCAN+rVV10 force constants in VASP, 4 runs (100 atoms): 460 to 775 s each on 16 vCPUs (AMD EPYC, Intel Xeon).", "r²SCAN+rVV10 elastic constants in VASP, 6 runs (100 atoms): 774 to 3,764 s each on 16 vCPUs (AMD EPYC, Intel Xeon).", "HSE06 levels in VASP, 4 runs (100 atoms): 168 to 296 s each on 16 vCPUs (AMD EPYC).", "r²SCAN optical spectrum in VASP, 4 runs (100 atoms): 418 to 933 s each on 16 vCPUs (AMD EPYC, Intel Xeon)."]}